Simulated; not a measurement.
{"formula": "CeIr3Si2", "space_group": "P6/mmm", "property": "altermagnetism and spin splitting", "method": {"name": "r²SCAN", "program": "dft", "known_error": "Its classing of a given order agreed with a second analysis for all 137 antiferromagnets in our tests, so it is as sure as the calculated order and structure."}, "notes": ["In the calculated order, spins are opposed in half of the Ce–Ce pairs at 3.66 Å. The real crystal's pattern can be another.", "The values leave out spin–orbit coupling.", "The remaining notes are on the crystal's structure and ground state.", "A real form can lie above another if it is made at high pressure or temperature. DFT can also misrank two forms, as r²SCAN puts rutile above anatase, and hcp Co above bcc.", "r²SCAN leaves the 4f electron of trivalent Ce at the Fermi level, which can make an insulator a metal. A partly filled 4f shell has several states in r²SCAN, and a calculation can end in one that is up to 0.1 eV per atom above the lowest.", "r²SCAN can give a metal moments that are too large, or that the real one lacks, and can choose the wrong order."], "structure": {"cell": {"a": 5.596, "c": 3.664}, "sites": [["Ce", "1a", 0, 0, 0], ["Ir", "3g", 0.5, 0, 0.5], ["Si", "2c", "1/3", "2/3", 0]], "relaxed_in": "r²SCAN", "starting_structure": "a calculated one from the Materials Project"}, "values": {"is_altermagnet": false, "largest_spin_moment_within_a_sphere_μB": 0.87}, "ground_state": {"method": "r²SCAN", "program": "dft", "energy_above_hull_meV_per_atom": 63, "magnetic_order": "antiferromagnetic"}, "notes_on_the_results": {"notes": ["It isn't an altermagnet, since a translation takes one spin's atoms to the other's, which makes the two spins' bands the same at every k-point. None of the orders that were searched is one.", "The remaining notes are on the crystal's structure and ground state.", "Another structure of this formula, a measured one (COD 1008679) in space group Imma, lies 35 meV per atom below the crystal."]}}